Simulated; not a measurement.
{"material": "Au(001) on S-ended Ti₂SC(0001) (211 MAX structure)", "family": "metal films on conducting carbides and nitrides", "design": {"metal": "Au(001)", "substrate": "Ti2SC(0001):S"}, "interface": "Au(001) on S-ended Ti₂SC(0001) (211 MAX structure)", "metal_structure": "fcc", "model": "A clean film on a clean face, at 0 K. It is strained to a common cell with at least six of its atoms to a layer, and never to a smaller one or a multiple of that, even where the two lattices match, so it usually meets the face at many different sites. The work of adhesion is the work to part them, or twice the metal's surface energy if that is less. The contact angle follows from it by the Young–Dupré equation.", "method": "r²SCAN+rVV10 with PAW at 450 eV, in the DFT code. The learned potential PET-MAD searched for the face's reconstruction and the film's placing, and DFT relaxed the lowest that it found, with the ceramic's lower half held and the film's outer layers rigid. There is no dipole correction. Each material's crystal and surface energy, and an insulator's band edges, were calculated once beforehand, and aren't among this design's timed runs.", "check_against_measurements": {"summary": "The work of adhesion was compared with published wetting, mostly read at second hand (Samsonov 1980, Xiao 1996, Nicholas 1998, Frage 2002, and others). Nearly all is of liquid drops, whose works were divided by 0.78, the median ratio of the liquids' measured tensions to the calculated surface energies. Only six pairs on these crystals were scored, too few for a verdict. Changes between Ag, Cu, Co and Ni on TiN were 0.89 J/m² off, against 1.68 for predicting none. The one change of substrate was 2.7 J/m² off, against a single doubtful angle for Co on ZrN, so the least change is supported only for a change of metal. On TiN and TiC, Ag, Cu, Co and Sn came out 0.5 to 1.2 J/m² too high. Pairs that reacted in the laboratory or were disputed were left out, though some are allowed here, such as Co on TiC. The angle was not scored, and the height is unchecked. Those six are all on the rock salt structure. Two that were found later, Cu on Mo₂C and Ag on Ti₂SnC, were missed by 0.1 and 0.2 J/m². The second was calculated to wet fully, so its value is just twice silver's surface energy. The other structures are unchecked, as are films of Sb, Bi and compounds.", "properties": {"work of adhesion": {"bar": "missed, with an error in a change of 1.30 J/m² where at most 0.45 was allowed, on 4 independent changes where 8 were needed", "least_change_taken_as_resolved": "1.5 J/m²"}}}, "known_limit": "The work to part is the strained film's, while the metal's surface energy is the unstrained one. The contact angle, the cap on the work of adhesion and any interface energy therefore mix the two, and may be biased where the strain changes the film's area by over 5%, as it does in this cell. The size of that bias wasn't calculated.", "warnings": ["This face's ending names its highest atoms, or an ionic crystal's highest cation, which needn't make up its whole outer plane."], "work_of_adhesion_J_per_m2": 1.44, "work_to_part_J_per_m2": 1.44, "work_to_part_before_sides_relax_J_per_m2": 1.53, "work_to_part_by_PET_MAD_J_per_m2": 0.69, "given_back_as_sides_relax_J_per_m2": {"film": 0.04, "ceramic": 0.04}, "contact_angle_degrees": 88, "metal_surface_energy_J_per_m2": 1.39, "ceramic_surface_energy_mean_of_both_faces_J_per_m2": 2.76, "first_layer_above_highest_ceramic_atom_angstrom": 2.42, "first_layer_to_nearest_ceramic_atom": {"Au–S": {"least_angstrom": 2.45, "mean_angstrom": 2.56, "film_atoms": 10, "film_atoms_near_the_least": 9, "near_means_within_angstrom": 0.35}, "Au–Ti": {"least_angstrom": 4.12, "mean_angstrom": 4.22, "film_atoms": 10, "film_atoms_near_the_least": 10, "near_means_within_angstrom": 0.35}, "Au–C": {"least_angstrom": 5.28, "mean_angstrom": 5.36, "film_atoms": 10, "film_atoms_near_the_least": 10, "near_means_within_angstrom": 0.35}}, "in_the_top_angstrom_of_a_cell_of_the_bare_face": "1 S", "area_angstrom2": 79.6, "film_principal_strains": [-0.0081, -0.0455], "angle_as_laid_between_film_shortest_in_plane_bond_and_face_shortest_repeat_degrees": 0.0, "k_mesh": [5, 2, 1], "crystals": ["Ti₂SC is indexed in P63/mmc, with a = 3.195 Å, c = 11.201 Å, as DFT relaxed it. It started from the Crystallography Open Database's entry 9008971, which PET-MAD relaxed first."], "structure_relaxed_by_PET_MAD": {"cell_angstrom": [[4.793, -2.767, 0.0], [4.793, 13.837, 0.0], [0.0, 0.0, 29.322]], "elements": ["S", "S", "S", "S", "S", "S", "S", "S", "S", "Ti", "Ti", "Ti", "Ti", "Ti", "Ti", "Ti", "Ti", "Ti", "C", "C", "C", "C", "C", "C", "C", "C", "C", "Ti", "Ti", "Ti", "Ti", "Ti", "Ti", "Ti", "Ti", "Ti", "S", "S", "S", "S", "S", "S", "S", "S", "S", "Ti", "Ti", "Ti", "Ti", "Ti", "Ti", "Ti", "Ti", "Ti", "C", "C", "C", "C", "C", "C", "C", "C", "C", "Ti", "Ti", "Ti", "Ti", "Ti", "Ti", "Ti", "Ti", "Ti", "Au", "Au", "Au", "Au", "Au", "Au", "Au", "Au", "Au", "Au", "Au", "Au", "Au", "Au", "Au", "Au", "Au", "Au", "Au", "Au", "Au", "Au", "Au", "Au", "Au", "Au", "Au", "Au", "Au", "Au", "Au", "Au", "Au", "Au", "Au", "Au", "Au", "Au", "Au", "Au"], "positions_angstrom": [[4.817, 10.171, 14.929], [3.213, 7.388, 14.944], [6.384, 7.367, 14.925], [6.396, 1.831, 14.946], [4.791, 4.611, 14.928], [4.785, -0.956, 14.934], [3.2, 1.853, 14.928], [7.98, 10.119, 14.922], [6.407, 12.932, 14.921], [7.991, 6.458, 13.398], [6.392, 3.689, 13.407], [4.789, 6.456, 13.39], [4.794, 0.921, 13.402], [3.194, 3.693, 13.392], [7.988, 11.989, 13.385], [1.598, 0.928, 13.386], [6.387, 9.222, 13.383], [4.795, 11.995, 13.382], [6.392, 11.069, 12.16], [4.794, 8.301, 12.163], [7.991, 8.301, 12.165], [3.196, 5.535, 12.165], [6.394, 5.533, 12.173], [1.6, 2.769, 12.164], [4.798, 2.767, 12.174], [9.589, 11.071, 12.16], [3.2, 0.0, 12.167], [4.793, 10.148, 11.063], [3.195, 7.381, 11.067], [6.392, 7.379, 11.066], [1.598, 4.615, 11.068], [4.796, 4.612, 11.07], [4.794, -0.919, 11.064], [3.199, 1.847, 11.068], [7.989, 10.148, 11.062], [1.6, -0.92, 11.063], [3.196, 9.224, 9.363], [6.391, 3.69, 9.363], [4.793, 6.457, 9.363], [4.793, 0.922, 9.363], [3.196, 3.69, 9.363], [3.196, -1.845, 9.363], [1.598, 0.922, 9.363], [6.391, 9.224, 9.363], [4.793, 11.992, 9.363], [4.793, 10.147, 7.686], [3.196, 7.38, 7.686], [6.391, 7.38, 7.686], [1.598, 4.612, 7.686], [4.793, 4.612, 7.686], [4.793, -0.922, 7.686], [3.196, 1.845, 7.686], [7.989, 10.147, 7.686], [1.598, -0.922, 7.686], [6.391, 11.07, 6.503], [4.793, 8.302, 6.503], [7.989, 8.302, 6.503], [3.195, 5.535, 6.503], [6.391, 5.535, 6.503], [1.598, 2.768, 6.503], [4.793, 2.768, 6.503], [4.793, -2.767, 6.503], [3.195, 0.0, 6.503], [7.988, 6.458, 5.5], [6.39, 3.69, 5.5], [4.793, 6.458, 5.5], [4.793, 0.923, 5.5], [3.195, 3.69, 5.5], [3.195, -1.844, 5.5], [1.597, 0.923, 5.5], [6.39, 9.225, 5.5], [4.793, 11.992, 5.5], [8.554, 5.575, 17.497], [9.966, 7.984, 17.383], [11.396, 10.47, 17.351], [12.862, 13.046, 17.343], [14.364, 15.663, 17.34], [11.083, 4.422, 17.345], [12.568, 6.958, 17.36], [9.195, 12.192, 17.401], [10.571, 14.614, 17.518], [11.951, 17.018, 17.544], [6.682, 5.148, 19.597], [8.141, 7.634, 19.571], [9.587, 10.104, 19.562], [11.027, 12.578, 19.579], [12.473, 15.072, 19.595], [9.122, 3.734, 19.594], [10.558, 6.232, 19.575], [11.978, 8.717, 19.561], [13.392, 11.207, 19.576], [14.821, 13.716, 19.601], [8.627, 5.682, 21.772], [10.065, 8.173, 21.772], [11.503, 10.663, 21.772], [12.94, 13.154, 21.772], [14.378, 15.645, 21.772], [11.023, 4.298, 21.772], [12.461, 6.789, 21.772], [9.106, 12.047, 21.772], [10.544, 14.538, 21.772], [11.982, 17.028, 21.772], [6.709, 5.129, 23.822], [8.147, 7.619, 23.822], [9.585, 10.11, 23.822], [11.023, 12.6, 23.822], [12.461, 15.091, 23.822], [9.106, 3.745, 23.822], [10.544, 6.236, 23.822], [11.982, 8.726, 23.822], [13.42, 11.217, 23.822], [14.858, 13.707, 23.822]]}, "structure_relaxed_by_DFT": {"cell_angstrom": [[4.793, -2.767, 0.0], [4.793, 13.837, 0.0], [0.0, 0.0, 29.322]], "elements": ["S", "S", "S", "S", "S", "S", "S", "S", "S", "Ti", "Ti", "Ti", "Ti", "Ti", "Ti", "Ti", "Ti", "Ti", "C", "C", "C", "C", "C", "C", "C", "C", "C", "Ti", "Ti", "Ti", "Ti", "Ti", "Ti", "Ti", "Ti", "Ti", "S", "S", "S", "S", "S", "S", "S", "S", "S", "Ti", "Ti", "Ti", "Ti", "Ti", "Ti", "Ti", "Ti", "Ti", "C", "C", "C", "C", "C", "C", "C", "C", "C", "Ti", "Ti", "Ti", "Ti", "Ti", "Ti", "Ti", "Ti", "Ti", "Au", "Au", "Au", "Au", "Au", "Au", "Au", "Au", "Au", "Au", "Au", "Au", "Au", "Au", "Au", "Au", "Au", "Au", "Au", "Au", "Au", "Au", "Au", "Au", "Au", "Au", "Au", "Au", "Au", "Au", "Au", "Au", "Au", "Au", "Au", "Au", "Au", "Au", "Au", "Au"], "positions_angstrom": [[4.819, 10.172, 14.892], [3.221, 7.395, 14.921], [6.39, 7.374, 14.901], [6.396, 1.823, 14.925], [4.792, 4.613, 14.92], [4.785, -0.961, 14.899], [3.197, 1.845, 14.908], [7.983, 10.122, 14.885], [6.404, 12.925, 14.887], [7.992, 6.459, 13.366], [6.395, 3.688, 13.385], [4.789, 6.461, 13.372], [4.795, 0.918, 13.373], [3.19, 3.692, 13.375], [7.987, 11.987, 13.354], [1.595, 0.923, 13.359], [6.389, 9.224, 13.355], [4.795, 11.994, 13.351], [6.391, 11.067, 12.154], [4.792, 8.299, 12.164], [7.99, 8.3, 12.157], [3.194, 5.535, 12.175], [6.393, 5.531, 12.171], [1.598, 2.769, 12.168], [4.797, 2.766, 12.174], [9.588, 11.07, 12.155], [3.198, -0.001, 12.161], [4.792, 10.144, 11.061], [3.194, 7.377, 11.069], [6.39, 7.376, 11.066], [1.6, 4.614, 11.071], [4.794, 4.611, 11.074], [4.795, -0.92, 11.063], [3.198, 1.847, 11.069], [7.989, 10.146, 11.059], [1.599, -0.921, 11.06], [3.196, 9.224, 9.363], [6.391, 3.69, 9.363], [4.793, 6.457, 9.363], [4.793, 0.922, 9.363], [3.196, 3.69, 9.363], [3.196, -1.845, 9.363], [1.598, 0.922, 9.363], [6.391, 9.224, 9.363], [4.793, 11.992, 9.363], [4.793, 10.147, 7.686], [3.196, 7.38, 7.686], [6.391, 7.38, 7.686], [1.598, 4.612, 7.686], [4.793, 4.612, 7.686], [4.793, -0.922, 7.686], [3.196, 1.845, 7.686], [7.989, 10.147, 7.686], [1.598, -0.922, 7.686], [6.391, 11.07, 6.503], [4.793, 8.302, 6.503], [7.989, 8.302, 6.503], [3.195, 5.535, 6.503], [6.391, 5.535, 6.503], [1.598, 2.768, 6.503], [4.793, 2.768, 6.503], [4.793, -2.767, 6.503], [3.195, 0.0, 6.503], [7.988, 6.458, 5.5], [6.39, 3.69, 5.5], [4.793, 6.458, 5.5], [4.793, 0.923, 5.5], [3.195, 3.69, 5.5], [3.195, -1.844, 5.5], [1.597, 0.923, 5.5], [6.39, 9.225, 5.5], [4.793, 11.992, 5.5], [8.551, 5.546, 17.35], [9.96, 7.963, 17.302], [11.406, 10.458, 17.317], [12.882, 13.041, 17.353], [14.377, 15.651, 17.371], [11.091, 4.413, 17.344], [12.58, 6.968, 17.309], [9.222, 12.209, 17.303], [10.603, 14.624, 17.378], [11.966, 17.006, 17.435], [6.695, 5.147, 19.498], [8.146, 7.631, 19.475], [9.581, 10.108, 19.475], [11.019, 12.581, 19.489], [12.463, 15.074, 19.515], [9.118, 3.748, 19.508], [10.548, 6.237, 19.483], [11.972, 8.715, 19.476], [13.398, 11.196, 19.477], [14.826, 13.702, 19.503], [8.62, 5.682, 21.654], [10.058, 8.173, 21.654], [11.496, 10.664, 21.654], [12.934, 13.154, 21.654], [14.372, 15.645, 21.654], [11.017, 4.299, 21.654], [12.455, 6.789, 21.654], [9.099, 12.047, 21.654], [10.537, 14.538, 21.654], [11.975, 17.028, 21.654], [6.703, 5.129, 23.704], [8.141, 7.62, 23.704], [9.579, 10.11, 23.704], [11.017, 12.601, 23.704], [12.455, 15.091, 23.704], [9.099, 3.745, 23.704], [10.537, 6.236, 23.704], [11.975, 8.726, 23.704], [13.413, 11.217, 23.704], [14.851, 13.708, 23.704]]}, "run_times": ["search of a film's placings with PET-MAD (112 atoms): 56 s on 16 vCPUs (AMD EPYC).", "r²SCAN+rVV10 relaxation of a slab, 5 runs (40 to 112 atoms): 75 to 281 s each on 16 vCPUs (AMD EPYC, Intel Xeon)."]}